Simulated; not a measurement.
{"formula": "CsCaVO4", "space_group": "P2_1/m", "property": "spin–orbit splittings at the band edges", "method": {"name": "r²SCAN with spin–orbit coupling", "program": "dft", "known_error": "In our tests on 11 semiconductors with no atom heavier than tellurium, r²SCAN's split-off energies were typically 5% under the measured ones (in Carrier and Wei, arXiv:cond-mat/0403409), while its gaps are usually too narrow, and its spin splittings have had only one test against measurement (Sakano et al., arXiv:1205.3005)."}, "notes": ["The bands, and so the gap, were made self-consistent with spin–orbit coupling, with no atom moved.", "The crystal has an inversion, which with time reversal keeps every level twofold, so no band's spins are split.", "Coordinates of k are in the reciprocal axes of the conventional cell.", "The remaining notes are on the crystal's structure and ground state.", "In a chromate or an alkali metal's vanadate, the gap in r²SCAN can be too wide, as four were by 15 to 23% in our tests."], "structure": {"cell": {"a": 5.83, "b": 5.948, "c": 7.917, "beta": 107.26}, "sites": [["Cs", "2e", 0.2134, 0.25, 0.4347], ["Ca", "2e", 0.2913, 0.25, 0.957], ["V", "2e", 0.7486, 0.25, 0.8501], ["O", "2e", 0.9235, 0.25, 0.7106], ["O", "2e", 0.9442, 0.25, 0.0554], ["O", "4f", 0.4425, 0.5232, 0.1728]], "relaxed_in": "r²SCAN", "starting_structure": "a calculated one from the Alexandria database"}, "values": {"r²SCAN_gap_without_the_coupling_eV": 4.41, "r²SCAN_gap_with_the_coupling_eV": 4.41, "valence_top_at": "near k = (0.29, 0, 0.12)", "conduction_bottom_at": "Γ", "valence_spin_splitting_meV": 0, "valence_spin_splitting_coefficient_α_eV_Å": 0, "conduction_spin_splitting_meV": 0, "conduction_spin_splitting_coefficient_α_eV_Å": 0}, "ground_state": {"method": "r²SCAN", "program": "dft", "energy_above_hull_meV_per_atom": 0, "magnetic_order": "none"}, "notes_on_the_results": {"notes": ["Without the coupling, neither edge is a threefold level that lies clear of the other bands, so no split-off energy is given."]}, "run_times": {"this_property": ["r²SCAN+SOC single point with band energies (14 atoms, 36 k-points, with a search for the band edges over many further k-points): 19 s on 16 vCPUs (AMD EPYC)."]}}